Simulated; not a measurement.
{"formula": "Rh3CuZn2", "space_group": "Cmmm", "property": "magnetic ground state among collinear orders", "method": {"name": "r²SCAN", "program": "dft", "known_error": "On metals with no moment on V to Ni or in an f shell in our tests, it told rightly whether a magnet has a net moment or is an antiferromagnet in 4 of 7, gave moments to 7 of 18 that have no magnetic order, and made weak magnets' moments several times too large. Its competing phases and elements may have used any of our builds. Put on one zero, their energies agreed within 0.13 meV per atom in nine of ten, but about one magnetic run in fifty ended in another state."}, "notes": ["The moments are spins alone, and a site's is that within a sphere whose radius is about 0.4 of its atom's shortest bond.", "A label such as Rh1 counts that element's sites, in the structure's order."], "caution": "Some of these results are doubtful; see the notes after them.", "structure": {"cell": {"a": 4.209, "b": 12.631, "c": 5.925}, "sites": [["Rh", "4k", 0, 0, 0.2495], ["Rh", "8n", 0, 0.3325, 0.2472], ["Cu", "4i", 0, 0.1666, 0], ["Zn", "2b", 0.5, 0, 0], ["Zn", "2c", 0.5, 0, 0.5], ["Zn", "4j", 0, 0.1666, 0.5]], "relaxed_in": "r²SCAN", "starting_structure": "a calculated one from the Alexandria database"}, "values": {"magnetic_order": "ferromagnetic", "kind_of_order_is_decided_in_this_method": false, "net_moment_μB_per_formula_unit": 0.56, "magnetisation_T": 0.082, "site_moments_μB": {"Rh1": 0.14, "Rh2": 0.17, "Cu": 0.11}, "spin_polarisation_at_fermi_level_percent": -34, "list_of_orders": [{"order": "parallel spins", "energy_meV_per_magnetic_atom": 0}, {"order": "no moments", "energy_meV_per_magnetic_atom": 2.4}]}, "ground_state": {"method": "r²SCAN", "program": "dft", "energy_above_hull_meV_per_atom": 62}, "notes_on_the_results": {"notes": ["By their coarse meshes of k-points, the list's energies can be several meV off.", "The polarisation is averaged over about 0.1 eV, and is negative since it favours the minority spin.", "The magnetic order is undecided, since the lowest states are too close to rank with confidence. One of them has no moments, and the values are for another. DFT often gives a metal weak moments that the real one lacks, so this one's may not be real.", "This is the lowest state found from 35 collinear starts. The list's distances and energies, per Rh or Cu atom, are from rougher runs with fewer k-points, on the structure relaxed from parallel spins. With the full k-points, and relaxed only where that promised a gain, the best other state lies 0.9 meV per Rh or Cu atom higher."]}}